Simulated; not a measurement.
{"formula": "AgAl5", "space_group": "Pmmm", "property": "optical response and colour of a metal", "method": {"name": "r²SCAN", "program": "dft", "known_error": "In our tests on 21 metals, its reflectance near 633 nm missed the measured one by 4 percentage points in the median, but by 19 to 28 in copper, TiN and AuAl₂, and in an earlier test by 38 in VN."}, "notes": ["The spectrum is that of independent particles, without local fields or spin–orbit coupling. The free electrons' damping isn't calculated, but taken as 0.1 eV. The transitions between bands are smeared by 0.1 eV, and their lifetimes, which would smooth peaks and dips, are left out.", "A reflectance is a flat surface's at normal incidence, and the colour is that of its mirror reflection in daylight. They and ε are means over polarisations. The film is free-standing and has that mean ε, and the sunlight is AM1.5G. The sphere is far smaller than the wavelength, and a value for a range is a mean over photon energy.", "The lowest plasmon is taken as the first energy at which ε₁ rises through zero with an ε₂ under 2, or under 5 if that zero is sharp. The strongest peak of energy loss can lie far higher. Over 8 eV ε₁ often grazes zero, so the plasmon can be many eV wide, and another zero could have counted. Its energy hasn't been tested against measurement."], "caution": "The crystal's structure or ground state is in some doubt; see the notes after the results.", "values": {"unscreened_plasma_energy_of_free_electrons_eV": 9.63, "least_unscreened_plasma_energy_over_polarisations_eV": 8.67, "polarisation_of_plasmon_and_onset": "along b", "lowest_plasmon_eV": 15.62, "interband_onset_eV": null, "reflectance_percent": {"450 nm": 84, "550 nm": 82, "633 nm": 83, "650 nm": 83}, "permittivity_at_633_nm": {"ε1": -36, "ε2": 28}, "interband_ε2": {"0.5 eV": 103, "0.75 eV": 86, "1 eV": 57, "1.25 eV": 41, "1.5 eV": 38, "2 eV": 26, "3 eV": 11, "5 eV": 2.0}, "plasmonic_quality_−ε1/ε2_at_633_nm": 1.3, "colour_CIELAB": {"L*": 93, "a*": 1, "b*": -1, "C*": 1}, "sunlight_absorbed_by_an_opaque_piece_percent": 14, "daylight_through_a_10_nm_film_percent": 10, "width_of_hyperbolic_range_eV": 0.0, "absorption_of_a_small_sphere_in_water_um2_per_um3": {"400 to 700 nm": 5.0, "700 to 1350 nm": 1.2}, "mean_interband_ε2_from_800_to_2500_nm": 61}, "structure": {"cell": {"a": 2.852, "b": 4.025, "c": 8.48}, "sites": [["Ag", "1a", 0, 0, 0], ["Al", "1h", 0.5, 0.5, 0.5], ["Al", "2q", 0, 0, 0.3355], ["Al", "2t", 0.5, 0.5, 0.1701]], "relaxed_in": "r²SCAN", "starting_structure": "a calculated one from the Alexandria database"}, "ground_state": {"method": "r²SCAN", "program": "dft", "energy_above_hull_meV_per_atom": 40, "magnetic_order": "none"}, "notes_on_the_results": {"notes": ["The free electrons' plasma energy is 9.63 eV (9.5 along a, 10.6 along b and 8.7 along c). The plasmon is given for light polarised along b, where the crystal conducts best. With the transitions between bands, the lowest plasmon lies at 15.62 eV, where that polarisation's ε₁ rises through zero and ε₂, with the free electrons' part, is 0.26.", "For light polarised along b, the ε₂ of the transitions between bands is already over 1 at 0.3 eV, the lowest energy that is looked at, so no onset is given. A clear window, in which it stays under 1 just above the plasmon, is looked for only where the plasmon lies under 5 eV.", "At 633 nm, depending on the polarisation, it reflects 81% along a, 83% along b and 84% along c, a contrast of 3 points.", "The absorption of a small sphere of it in water has no strong, clear peak between 0.5 and 5 eV, but rises to 50 μm² per μm³ by 5 eV. The sphere's plasmon needs ε₁ near −3.5 and a small ε₂.", "The remaining notes are on the crystal's structure and ground state.", "Another structure of this formula, one from Alexandria in space group P-3m1, lies 24 meV per atom below the crystal."]}, "run_times": {"this_property": ["r²SCAN single point with independent-particle optics (6 atoms, 616 k-points, 308-point k-mesh for the optics, 51 bands, k·p interpolation between the k-points): 49 s on 4 vCPUs (Intel Xeon)."]}}